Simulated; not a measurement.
{"formula": "Ba2LaZrO6", "space_group": "C2/m", "property": "plasma frequency and Fermi velocity", "method": {"name": "r²SCAN", "program": "The DFT code and BoltzTraP2 26.3.1", "known_error": "In our tests on 28 metals, its plasma frequencies missed the measured ones by 13% in the median and were mostly too high, most of all in the magnets Fe and FeSn, at 1.7 and 2.6 times the measured."}, "notes": ["BoltzTraP2 interpolated the bands from 6992 irreducible k-points. The sums over the Fermi surface are at 300 K, without spin–orbit coupling. The plasma frequency is Drude's, unscreened. All electrons are taken to have one mean free path λ, which isn't calculated. Correlations that make electrons heavier are left out.", "These are the figures of the magnetic order that is given, and can change much with that order.", "The remaining notes are on the crystal's structure and ground state.", "r²SCAN can give a metal moments that are too large, or that the real one lacks, and can choose the wrong order."], "caution": "The crystal's structure or ground state is in some doubt; see the notes after the results.", "structure": {"cell": {"a": 10.673, "b": 6.163, "c": 6.241, "beta": 124.95}, "sites": [["Ba", "4i", 0.2476, 0, 0.7375], ["La", "2a", 0, 0, 0], ["Zr", "2d", 0, 0.5, 0.5], ["O", "4i", 0.2671, 0, 0.1851], ["O", "8j", 0.0471, 0.2619, 0.3147]], "relaxed_in": "r²SCAN", "starting_structure": "a calculated one from the Alexandria database"}, "values": {"plasma_frequency_eV": 1.77, "rms_fermi_velocity_1e5_m_per_s": 1.75, "resistivity_times_mean_free_path_1e-16_ohm_m2": 30.1, "lowest_plasma_frequency_eV": 1.64, "highest_plasma_frequency_eV": 1.93, "resistivity_times_mean_free_path_along_best_axis_1e-16_ohm_m2": 26.0, "resistivity_times_mean_free_path_along_worst_axis_1e-16_ohm_m2": 33.1, "spin_polarisation_of_current_percent": -100}, "ground_state": {"method": "r²SCAN", "program": "dft", "energy_above_hull_meV_per_atom": 127, "magnetic_order": "ferromagnetic"}, "notes_on_the_results": {"notes": ["The plasma frequency is 1.93 eV at 8° from c, 1.73 along b and 1.64 at 8° from the normal to the bc plane, with a root mean square of 1.77.", "The resistivity times λ is 26.0 × 10⁻¹⁶ Ω m² at 2° from c, 32.1 at 2° from the normal to the bc plane and 33.1 along b, with a harmonic mean of 30.1.", "The mean plasma frequency is 0.01 eV for the majority spin and 1.77 eV for the minority spin, which add in squares. In these sums the two spins have 0.00 and 0.66 states per eV and atom. With one relaxation time, the current's spin polarisation is 100%, in favour of the minority spin.", "The remaining notes are on the crystal's structure and ground state.", "The crystal's carriers and moments are those of holes in its anions' p bands. A functional without exact exchange spreads such holes too far, and so can a hybrid on the same symmetric structure. A real crystal would probably trap them, on single anions or in bonds between two, and not be a magnetic metal."]}, "run_times": {"this_property": ["r²SCAN single point with band energies, 18 runs (10 atoms, 8×8×8 k-mesh, spin-polarised): from 27 s (bands at 121 k-points) to 66 s (bands at 874 k-points) on 16 vCPUs, summing to 12 min.", "BoltzTraP2, band interpolation and Boltzmann transport, 4 runs (10 atoms, 10 bands): from 5 s (121 irreducible k-points) to 37 s (2,431 irreducible k-points) on 4 vCPUs (AMD EPYC), summing to 57 s.", "BoltzTraP2, band interpolation and Boltzmann transport (10 atoms, 10 bands, 6,992 irreducible k-points): 2.4 min on 32 vCPUs (AMD EPYC).", "Together these used 4.6 vCPU-hours."]}}